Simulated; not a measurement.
{"formula": "InSb2Se4Br", "space_group": "C2/m", "property": "one free layer's structure and bands, and the energy to peel it off the crystal", "method": {"name": "r²SCAN+rVV10, with HSE06 for the gap that is marked so", "program": "dft", "known_error": "In our tests its exfoliation energies lay within the wide scatter of measurements for three crystals and 35% under the one measurement for a fourth, the gaps of 11 monolayers were on average a fifth narrower than tunnelling spectra give on a substrate (which itself narrows them), and the ionisation energies of three dichalcogenides were within 0.15 eV of the usual values on a substrate, so that with the narrow gaps their affinities came out 0.4 to 0.6 eV too large, while wide-gap BN's ionisation energy was 1.5 eV too small. Those tests were all without HSE06."}, "notes": ["Energies are for each Å² that the layer has in the crystal.", "X lies along the layer's a, and Y along its b.", "Here k is in the reciprocal vectors of the layer's cell.", "The layer's other figures leave out spin–orbit coupling.", "The shortest contact between the crystal's layers is Se–Se.", "The layer was relaxed with about 14 Å of vacuum between its images, keeping its symmetry, and wasn't tested for distortions or unstable vibrations. Its cell is converged to about 0.3% by its stress, with any steps made between relaxations in fixed cells.", "The space group and the ground state are the bulk crystal's, as are the sizes of the errors in the later notes, though their warnings about the method hold for the layer too.", "The remaining notes are on the crystal's structure and ground state.", "The gap in r²SCAN+rVV10 is typically 20 to 30% too narrow, by our tests."], "caution": "Some of these results are doubtful; see the notes after them.", "structure": {"free_layer": {"layer_group_in_its_standard_setting": "p2_1/m11", "cell": {"a": 3.98, "b": 17.784, "gamma": 90.0}, "columns": ["element", "x", "y", "height_Å"], "atoms": [["In", 0.75, 0.0824, -0.229], ["In", 0.25, 0.9176, 0.229], ["Sb", 0.75, 0.4772, -1.765], ["Sb", 0.25, 0.2872, -0.664], ["Sb", 0.75, 0.7128, 0.664], ["Sb", 0.25, 0.5228, 1.765], ["Se", 0.25, 0.3836, -2.756], ["Se", 0.75, 0.2106, -1.857], ["Se", 0.25, 0.0239, -1.663], ["Se", 0.25, 0.5868, -0.521], ["Se", 0.75, 0.4132, 0.521], ["Se", 0.75, 0.9761, 1.663], ["Se", 0.25, 0.7894, 1.857], ["Se", 0.75, 0.6164, 2.756], ["Br", 0.75, 0.8377, -1.389], ["Br", 0.25, 0.1623, 1.389]], "relaxed_in": "r²SCAN+rVV10"}, "bulk_crystal": {"cell": {"a": 20.929, "b": 4.005, "c": 12.056, "beta": 118.65}, "sites": [["In", "4i", 0.1636, 0, 0.4394], ["Sb", "4i", 0.2038, 0, 0.0933], ["Sb", "4i", 0.4523, 0, 0.2222], ["Se", "4i", 0.0381, 0, 0.2162], ["Se", "4i", 0.1798, 0, 0.8594], ["Se", "4i", 0.2877, 0, 0.6556], ["Se", "4i", 0.4015, 0, 0.9768], ["Br", "4i", 0.395, 0, 0.4669]], "relaxed_in": "r²SCAN+rVV10", "starting_structure": "a measured one from the Crystallography Open Database"}}, "values": {"exfoliation_energy_meV_per_Å2": null, "exfoliation_energy_without_relaxing_the_layer_meV_per_Å2": 32.5, "layer_band_gap_eV": null, "layer_spacing_in_the_crystal_Å": 5.99, "shortest_contact_between_layers_Å": 3.44}, "ground_state": {"method": "r²SCAN+rVV10", "program": "dft", "energy_above_hull_meV_per_atom": 0, "magnetic_order": "none"}, "notes_on_the_results": {"notes": ["As the free layer relaxes it breaks or forms bonds (Br–Sb goes from 3.57 to 3.03 Å), so it's no longer the crystal's layer. So the relaxed layer's figures are unreliable, and none is given as a value. Its structure is given as its runs left it.", "The layer changes its shape when it's freed, with atoms moving by up to 1.0 Å.", "The layer's gap comes out indirect, with its valence top at a point near k = (0.06, 0.5) and its conduction bottom at Y, but by under 0.1 eV, too little for the method to settle.", "In HSE06, by the DFT code, at the same positions and without spin–orbit coupling, the layer's gap is 1.82 eV, direct or nearly so. The crystal's gap in HSE06 is 1.60 eV.", "In the DFT code's r²SCAN+rVV10, the layer's gap is 1.41 eV with spin–orbit coupling and 1.48 eV without."]}, "run_times": {"this_property": ["r²SCAN+rVV10 single point, 11 runs (16 atoms, 60 k-points): 10 to 16 s each on 16 vCPUs (AMD EPYC), summing to 2.5 min.", "r²SCAN+rVV10 single point, 3 runs (16 atoms, cell with vacuum): from 24 s (6 k-points) to 39 s (12 k-points) on 4 vCPUs (AMD EPYC), summing to 91 s.", "r²SCAN+rVV10 relaxation in a fixed cell, 6 runs (16 atoms, 12 k-points, cell with vacuum): from 19 s (4 steps) to 39 s (11 steps) on 16 vCPUs (AMD EPYC), summing to 2.9 min.", "r²SCAN+rVV10 single point with band energies, 8 runs (16 atoms, cell with vacuum): from 19 s (8 k-points, bands at 12 k-points) to 44 s (12 k-points, bands at 54 k-points) on 16 vCPUs (AMD EPYC), summing to 4.2 min.", "HSE06 single point with band energies, 2 runs (16 atoms): 25 s (5 k-points, bands at 2 k-points, cell with vacuum) and 36 s (48 k-points, bands at 4 k-points) on 32 vCPUs (AMD EPYC).", "r²SCAN+rVV10+SOC single point with band energies (16 atoms, 6 k-points, bands at 14 k-points, cell with vacuum): 41 s on 16 vCPUs (AMD EPYC).", "Together these used 3.4 vCPU-hours."]}}